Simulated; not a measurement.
{"formula": "Eu2Mg3H10", "space_group": "C2/m", "property": "electronic permittivity and Born charges", "method": {"name": "HSE06 perturbation theory, with the ions held, on the structure from r²SCAN, in its magnetic order", "program": "dft", "known_error": "In our tests of HSE06 on 15 magnetic insulators, beside four in which it gave no value or didn't finish, the electronic permittivity was typically 6% from the measured one, and no crystal's mean error was much over 10%, except in two compounds of Eu, whose values were 20 and 51% too high."}, "notes": ["The indices and the reflectance, at normal incidence, hold well below the gap and above the vibrations, and the polarisability is by Clausius and Mossotti's relation. A single permittivity is a mean over directions, and the single index and the reflectance follow from the mean electronic permittivity. The principal indices are listed lowest first, and the birefringence is their spread.", "Tensors have x along a and y in the plane of a and b, and a Born tensor is that of the atom at its site's listed position, with a row for each direction of the field. An element's sites are numbered in the structure's order.", "The remaining notes are on the crystal's structure and ground state.", "The measured crystal that matches it was made under high pressure, and may be only metastable at normal pressure.", "r²SCAN can make the volume of a compound of divalent Eu 5% too small.", "r²SCAN puts europium's filled 4f states too high, so the real gap may be much wider than r²SCAN's.", "r²SCAN can choose the wrong magnetic order, or give one to a crystal that really has none."], "caution": "Some of these results are doubtful; see the notes after them.", "structure": {"cell": {"a": 17.378, "b": 5.62, "c": 7.246, "beta": 110.93}, "sites": [["Eu", "4i", 0.1165, 0, 0.722], ["Eu", "4i", 0.2231, 0, 0.3186], ["Mg", "4g", 0, 0.2415, 0], ["Mg", "4i", 0.3245, 0, 0.9755], ["Mg", "4i", 0.4248, 0, 0.5524], ["H", "4e", 0.25, 0.25, 0], ["H", "4h", 0, 0.2642, 0.5], ["H", "4i", 0.0118, 0, 0.1919], ["H", "4i", 0.2597, 0, 0.702], ["H", "4i", 0.3638, 0, 0.2579], ["H", "4i", 0.4808, 0, 0.823], ["H", "8j", 0.1151, 0.2244, 0.0337], ["H", "8j", 0.1542, 0.2526, 0.4817]], "relaxed_in": "r²SCAN", "starting_structure": "a measured one, of the deuterated compound, from the Crystallography Open Database"}, "values": {"electronic_permittivity": 4.62, "refractive_index": 2.15, "principal_refractive_indices": [2.129, 2.154, 2.163], "birefringence": 0.034, "reflectance_below_the_gap": 0.133, "electronic_polarisability_Å3_per_formula_unit": 21.6, "electronic_permittivity_tensor": [[4.61, 0, -0.05], [0, 4.68, 0], [-0.05, 0, 4.56]], "born_charges_e": [{"site": "Eu1", "mean": 2.34, "tensor": [[2.35, 0, -0.03], [0, 2.44, 0], [-0.09, 0, 2.24]]}, {"site": "Eu2", "mean": 2.28, "tensor": [[2.14, 0, -0.14], [0, 2.34, 0], [-0.13, 0, 2.37]]}, {"site": "Mg1", "mean": 1.81, "tensor": [[2.03, 0, -0.03], [0, 1.84, 0], [-0.03, 0, 1.58]]}, {"site": "Mg2", "mean": 1.72, "tensor": [[1.59, 0, -0.02], [0, 1.84, 0], [0.04, 0, 1.73]]}, {"site": "Mg3", "mean": 1.9, "tensor": [[1.97, 0, 0.13], [0, 1.8, 0], [0.16, 0, 1.92]]}, {"site": "H1", "mean": -1.1, "tensor": [[-1.03, -0.01, 0.02], [0.02, -1.17, -0.06], [-0.01, -0.01, -1.1]]}, {"site": "H2", "mean": -1.0, "tensor": [[-1.11, 0, -0.16], [0, -1.05, 0], [-0.18, 0, -0.86]]}, {"site": "H3", "mean": -0.98, "tensor": [[-1.11, 0, 0.08], [0, -0.92, 0], [0.08, 0, -0.91]]}, {"site": "H4", "mean": -1.05, "tensor": [[-0.88, 0, 0.07], [0, -1.14, 0], [0.11, 0, -1.13]]}, {"site": "H5", "mean": -1.04, "tensor": [[-0.88, 0, -0.01], [0, -1.13, 0], [-0.03, 0, -1.11]]}, {"site": "H6", "mean": -0.97, "tensor": [[-0.84, 0, -0.02], [0, -0.96, 0], [-0.02, 0, -1.1]]}, {"site": "H7", "mean": -0.98, "tensor": [[-1.09, 0, -0.01], [-0.02, -0.93, 0], [-0.04, 0, -0.91]]}, {"site": "H8", "mean": -0.99, "tensor": [[-1.03, 0.01, 0.07], [0.06, -1.01, -0.02], [0.08, -0.07, -0.91]]}]}, "ground_state": {"method": "r²SCAN", "program": "dft", "energy_above_hull_meV_per_atom": 14, "magnetic_order": "ferromagnetic"}, "notes_on_the_results": {"notes": ["Those differ slightly, which adds to the error of any difference between the runs, and can by itself fail a check.", "The field's k-mesh was a little too coarse. So HSE06's response is corrected by half of the change that PBEsol+U shows from that mesh to a converged one, since HSE06's electronic permittivity changed by about that share in our tests. Uncorrected, the mean electronic permittivity is 4.58.", "Where the gap without exact exchange is narrow or closed, as it is here, HSE06's electronic permittivity can be far off.", "The structure's stability wasn't tested in HSE06. In r²SCAN a vibration at Γ is imaginary, at 239i cm⁻¹."]}, "run_times": {"this_property": ["HSE06 single point (30 atoms, 24 k-points, spin-polarised): 78 s on 16 vCPUs (Intel Xeon).", "HSE06 DFPT permittivity and Born charges with their ground state (30 atoms, 24 k-points, spin-polarised): 39 min on 32 vCPUs (Intel Xeon).", "PBEsol+U single point (30 atoms, 36 k-points, spin-polarised): 19 s on 4 vCPUs (Intel Xeon).", "PBEsol+U single point (30 atoms, 135 k-points, spin-polarised): 23 s on 16 vCPUs (Intel Xeon).", "PBEsol+U single point with band energies, 3 runs (30 atoms, 135 k-points, spin-polarised): from 15 s (bands at 15 k-points) to 28 s (bands at 68 k-points) on 16 vCPUs (Intel Xeon), summing to 61 s.", "PBEsol+U DFPT permittivity and Born charges with their ground state (30 atoms, 24 k-points, spin-polarised): 2.2 min on 16 vCPUs (Intel Xeon).", "PBEsol+U DFPT permittivity and Born charges with their ground state (30 atoms, 48 k-points, further k-points of its own for the field's response, spin-polarised): 2.4 min on 16 vCPUs (Intel Xeon).", "Together these used 23 vCPU-hours."]}}